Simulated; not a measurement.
{"formula": "Na4Y3NpSe8", "space_group": "R-3m", "property": "altermagnetism and spin splitting", "method": {"name": "r²SCAN+rVV10", "program": "dft", "known_error": "Its classing of a given order agreed with a second analysis for all 137 antiferromagnets in our tests, so it is as sure as the calculated order and structure."}, "notes": ["These values belong to the calculated collinear order, which may well not be the real one, and another order would have others.", "The values leave out spin–orbit coupling.", "The remaining notes are on the crystal's structure and ground state.", "A partly filled 5f shell has several states in r²SCAN, and a calculation can end in one that is up to 0.1 eV per atom above the lowest, with another gap and another ranking of the magnetic orders.", "The moments on neptunium are the spins alone, without the orbital moment, which opposes the spin and is usually as large or larger. The real moments on neptunium, and their order, may be quite different, or they may vanish.", "r²SCAN puts the filled 5f levels of neptunium too high and the empty ones too low, so the real gap may be much wider than r²SCAN's.", "With spin–orbit coupling a gap in r²SCAN+rVV10 is usually too narrow, so it needn't be nearer the real one than the gap without.", "r²SCAN+rVV10 can choose the wrong magnetic order, or give one to a crystal that really has none."], "caution": "The crystal's structure or ground state is in some doubt; see the notes after the results.", "structure": {"cell": {"a": 8.295, "c": 20.569}, "sites": [["Na", "3a", 0, 0, 0], ["Na", "9e", 0.5, 0, 0], ["Y", "9d", 0.5, 0, 0.5], ["Np", "3b", 0, 0, 0.5], ["Se", "6c", 0, 0, 0.2443], ["Se", "18h", 0.1636, 0.8364, 0.0884]], "relaxed_in": "r²SCAN+rVV10", "starting_structure": "a calculated one from the Alexandria database"}, "values": {"is_altermagnet": false, "largest_spin_moment_within_a_sphere_μB": 3.69}, "ground_state": {"method": "r²SCAN+rVV10", "program": "dft", "energy_above_hull_meV_per_atom": 3, "magnetic_order": "antiferromagnetic"}, "notes_on_the_results": {"notes": ["In the calculated order, spins are opposed in 2/3 of the Np–Np pairs at 8.30 Å and in 2/3 at 8.36 Å. The real crystal's pattern can be another.", "It isn't an altermagnet, since a translation takes one spin's atoms to the other's, which makes the two spins' bands the same at every k-point. None of the orders that were searched is one.", "The remaining notes are on the crystal's structure and ground state.", "The spins lie 8.3 Å or more apart and hardly couple, so they would be paramagnetic at all but the lowest temperatures.", "The ground state's band edges weren't searched for again with spin–orbit coupling, so its gap with that may be too wide."]}}